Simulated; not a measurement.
{"formula": "Ga4AlSb5", "space_group": "R3m", "property": "vacancy", "of": {"defect": "Ga vacancy", "site": ["Ga", "3a", 0, 0, 0.6002], "charge": 0}, "method": {"name": "r²SCAN+rVV10 supercell, relaxed in a fixed cell", "program": "dft", "known_error": "In 25 pure metals the vacancy's energy was 0.3 eV from the measured one on average and up to 1.1 eV off, and five vacancies other than O's in compounds with a gap were 0.2 to 1.1 eV too low; no alloy or metallic compound was checked, and of magnetic compounds only two oxides, whose O vacancies were 0.3 and 0.9 eV too high."}, "notes": ["It is in a supercell of 70 atoms that repeats every 11.4 Å.", "In the compound the chemical potential of Ga is at most its element's, and wherever it is lower, the vacancy costs less by as much.", "This functional tends to spread holes that may really be localised, with a distortion and a deep level, and no starting structure was made to localise a single one.", "Only the neutral defect was calculated, though in a crystal with a gap a charged one may cost less.", "An element's sites are numbered in the order in which the structure lists them.", "The values leave out spin–orbit coupling.", "The remaining notes are on the crystal's structure and ground state.", "Without spin–orbit coupling, a narrow gap in r²SCAN+rVV10 of a compound of Sb, Te, Hg or Tl can be too wide as well as too narrow.", "With spin–orbit coupling a gap in r²SCAN+rVV10 is usually too narrow, so it needn't be nearer the real one than the gap without."], "caution": "Some of these results are doubtful; see the notes after them.", "structure": {"cell": {"a": 4.325, "c": 52.961}, "sites": [["Ga", "3a", 0, 0, 0], ["Ga", "3a", 0, 0, 0.2004], ["Ga", "3a", 0, 0, 0.3998], ["Ga", "3a", 0, 0, 0.6002], ["Al", "3a", 0, 0, 0.8], ["Sb", "3a", 0, 0, 0.0499], ["Sb", "3a", 0, 0, 0.2503], ["Sb", "3a", 0, 0, 0.4498], ["Sb", "3a", 0, 0, 0.6501], ["Sb", "3a", 0, 0, 0.8504]], "relaxed_in": "r²SCAN+rVV10", "starting_structure": "a guess, made by putting other elements into another crystal's structure, and relaxing or resizing it with learned potentials"}, "values": {"formation_energy_with_its_atom_put_in_its_element_eV": 2.23, "the_same_with_no_atom_moved_eV": 2.93, "element_as": "α-Ga (space group Cmce)", "change_of_net_moment_muB": null}, "ground_state": {"method": "r²SCAN+rVV10", "program": "dft", "energy_above_hull_meV_per_atom": 1, "magnetic_order": "none"}, "notes_on_the_results": {"notes": ["Of the sites that DFT relaxed, the cheapest is Ga4.", "Relaxing moves the nearest atoms: 4 Sb by 0.33 Å inwards on average.", "It has no moment in this cell, where both spins share an odd number of electrons equally, though a lone vacancy would have at least one unpaired. The crystal's gap in r²SCAN+rVV10 is 0.61 eV, and the vacancy leaves 3.0 holes in the valence band or near it. Electrons or holes crowd the band of so small a cell, and an estimate of that, 0.24 eV, has been taken off the energy. Even so, the vacancy's energy can lie 0.5 eV from a lone one's.", "A learned potential (PET-OMat) gave DFT its first guesses, and found no other low minimum by pushing the atoms around this vacancy. From the undistorted crystal, DFT reached the same energy. 12 further starting structures for DFT, on three of the sites, had a new bond between two of the vacancy's anions, or one anion moved into the empty site. Those gave no clearly lower form. Also relaxed: Ga1 from its first guess, 0.01 eV higher (its largest move is Sb's 0.34 Å); Ga3 from its first guess, 0.07 eV higher (its largest move is Sb's 0.33 Å); Ga2, 0.14 eV higher (its largest move is Sb's 0.34 Å); Ga4 from a starting structure with an anion in the empty site, 1.00 eV higher; Ga3 from a starting structure with an anion in the empty site, 1.02 eV higher; Ga4 from a starting structure with an anion in the empty site, 1.04 eV higher; Ga1 from a starting structure with an anion in the empty site, 1.08 eV higher."]}, "run_times": {"this_property": ["The learned potential PET-OMat, relaxations of a supercell with a vacancy (69 atoms, 4 defect positions): 50 s on 16 vCPUs (AMD EPYC).", "r²SCAN+rVV10 relaxation in a fixed cell, 21 runs (8 k-points): from 56 s (70 atoms, 4 steps) to 2.9 min (69 atoms, 13 steps) on 16 vCPUs (AMD EPYC), summing to 33 min.", "r²SCAN+rVV10 single point, 49 runs: from 14 s (10 atoms, 168 k-points) to 3.5 min (69 atoms, 8 k-points, spin-polarised) on 16 vCPUs (AMD EPYC), summing to 91 min.", "r²SCAN+rVV10 single point (10 atoms, 56 k-points): 13 s on 4 vCPUs (AMD EPYC).", "Together these used 33 vCPU-hours.", "Its runs, timed or not, include those on the perfect crystal, but not any shared ones behind its element's energy."]}}